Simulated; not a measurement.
{"formula": "K3SbSe3", "space_group": "P2_13", "property": "electric field gradients and quadrupole couplings", "method": {"name": "r²SCAN+rVV10", "program": "dft", "known_error": "In our tests on 74 crystals, 83 quadrupole couplings of various elements lay typically 10% from the measured ones, and within 25% four times in five, though small ones can be far off."}, "notes": ["The gradients are for atoms at rest. Vzz is the tensor's principal value of largest size. A coupling is the size of eQVzz/h, for the isotope's tabulated quadrupole moment Q (Stone, IAEA, INDC(NDS)-0833, 2021). A site's number counts its element's sites in the structure's order.", "Spin–orbit coupling is left out, which can move the gradients at and beside Sb. In our tests it moved some heavy elements' by next to nothing, and Bi's in Bi₂Se₃ by over half.", "The remaining notes are on the crystal's structure and ground state.", "The gap in r²SCAN+rVV10 is typically 20 to 30% too narrow, by our tests."], "values": {"sites": {"K1": {"Vzz_1e21_V_per_m2": -0.55, "asymmetry": 0.0, "isotope": "39K", "quadrupole_coupling_size_MHz": 0.799, "highest_NQR_line_MHz": 0.4}, "K2": {"Vzz_1e21_V_per_m2": -0.72, "asymmetry": 0.0, "isotope": "39K", "quadrupole_coupling_size_MHz": 1.05, "highest_NQR_line_MHz": 0.526}, "K3": {"Vzz_1e21_V_per_m2": -0.005, "asymmetry": 0.0, "isotope": "39K", "quadrupole_coupling_size_MHz": 0.008, "highest_NQR_line_MHz": 0.004}, "Sb": {"Vzz_1e21_V_per_m2": -23.3, "asymmetry": 0.0, "Vzz_axis": "along ⟨111⟩", "isotope": "121Sb", "quadrupole_coupling_size_MHz": 305, "highest_NQR_line_MHz": 91.6}, "Se": {"Vzz_1e21_V_per_m2": 33.7, "asymmetry": 0.11}}}, "structure": {"cell": {"a": 9.711}, "sites": [["K", "4a", 0.0751, 0.0751, 0.0751], ["K", "4a", 0.3138, 0.3138, 0.3138], ["K", "4a", 0.8203, 0.8203, 0.8203], ["Sb", "4a", 0.5313, 0.5313, 0.5313], ["Se", "12b", 0.0023, 0.2215, 0.3936]], "relaxed_in": "r²SCAN+rVV10", "starting_structure": "a measured one from the Crystallography Open Database"}, "ground_state": {"method": "r²SCAN+rVV10", "program": "dft", "energy_above_hull_meV_per_atom": 0, "magnetic_order": "none"}, "notes_on_the_results": {"notes": ["Among the atoms of Sb, Vzz lies along 4 different directions.", "By Löwdin's projections, Sb's p orbital along the axis of Vzz holds 1.12 electrons, and the two across it 0.81 each on average. These counts move charge from anions to cations, so they compare only between sites with like neighbours, and to about 0.03 electron. In our tests such counts followed large changes of a gradient, but not always those of about 10%."]}, "run_times": {"this_property": ["r²SCAN+rVV10 single point with electric field gradients (28 atoms, 54 k-points): 20 s on 16 vCPUs (AMD EPYC).", "r²SCAN+rVV10 single point (28 atoms, 54 k-points): 33 s on 16 vCPUs (AMD EPYC).", "Together these used 14 vCPU-minutes."]}}